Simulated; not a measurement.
{"material": "amorphous Sn₇₆In₂₄ oxide", "nominal_atomic_percent": {"In": 8.33, "O": 65.28, "Sn": 26.39}, "how_its_cells_were_made": "The learned potential PET-MAD-S 1.6 cooled 6 melts of about 98 atoms (starting temperature 3400 to 4000 K) at 75 to 88 K/ps, with its pressure corrected to DFT's, to 45% of their starting temperature, and then to 300 K in a few ps. VASP, in r²SCAN+rVV10 without spin, then relaxed each glass's atoms and volume at 0 K. Springs kept the hot anions from pairing. So fast a quench leaves more disorder than a real glass has, and the composition may really crystallise or unmix.", "cell": "Number 2 of 6. One cell's values scatter about the glass's.", "atoms_in_the_cell": {"In": 8, "O": 64, "Sn": 26}, "structure": {"method": "A learned potential's quench, last relaxed in r²SCAN+rVV10 by our DFT code.", "cubic_cell_side_angstrom": 10.71, "positions_angstrom": {"In": [[10.12, 3.23, 5.54], [7.41, 4.57, 3.09], [9.69, 8.22, 9.29], [9.92, 1.14, 9.78], [1.62, 2.27, 0.94], [6.78, 6.57, 8.73], [5.96, 8.66, 4.09], [4.72, 1.73, 6.66]], "O": [[4.72, 8.17, 2.57], [9.95, 6.27, 6.03], [9.95, 3.88, 7.57], [6.79, 7.89, 5.79], [6.3, 5.96, 4.1], [4.8, 6.11, 7.88], [4.18, 7.53, 5.27], [2.56, 5.06, 9.53], [10.46, 8.2, 0.55], [5.59, 3.38, 2.79], [6.91, 10.47, 3.85], [1.9, 9.89, 5.38], [4.44, 4.25, 6.19], [3.58, 5.23, 3.7], [8.25, 2.26, 9.26], [10.58, 8.64, 7.11], [0.13, 6.48, 8.6], [10.24, 1.96, 1.07], [3.23, 1.43, 10.58], [7.34, 8.38, 2.38], [2.56, 8.02, 7.66], [7.93, 3.64, 1.14], [5.2, 6.87, 10.15], [0.98, 10.61, 10.16], [9.17, 6.12, 2.17], [1.46, 1.08, 2.66], [7.97, 8.14, 8.02], [0.0, 4.89, 10.68], [1.56, 6.91, 4.87], [6.46, 1.28, 1.13], [6.45, 0.21, 7.0], [5.07, 8.82, 8.12], [10.1, 10.0, 2.27], [4.44, 10.21, 4.93], [1.78, 4.95, 6.92], [3.43, 0.17, 7.55], [1.11, 6.52, 2.44], [2.51, 4.01, 1.47], [0.46, 0.89, 7.74], [4.97, 3.83, 10.54], [8.73, 10.16, 9.41], [7.68, 4.78, 9.45], [8.07, 7.14, 10.54], [5.71, 0.92, 9.48], [3.53, 6.39, 1.38], [8.44, 2.29, 6.39], [3.45, 9.46, 10.67], [0.92, 4.13, 4.39], [9.61, 7.83, 4.1], [6.02, 2.01, 5.05], [3.11, 2.04, 5.01], [6.28, 5.66, 1.51], [8.26, 1.85, 3.57], [5.94, 3.15, 8.13], [2.24, 9.11, 2.7], [1.95, 7.54, 10.37], [0.94, 2.61, 9.57], [9.14, 4.48, 4.2], [4.32, 0.61, 2.44], [7.27, 5.41, 6.9], [6.14, 9.36, 10.71], [8.95, 10.01, 5.77], [10.63, 1.28, 4.85], [3.21, 2.69, 7.92]], "Sn": [[7.6, 0.78, 5.45], [1.51, 9.23, 0.82], [4.48, 4.66, 1.76], [2.76, 4.05, 5.14], [1.74, 5.76, 0.67], [8.75, 5.29, 0.39], [2.22, 1.13, 8.82], [8.75, 7.92, 6.04], [10.03, 1.14, 2.87], [2.84, 0.27, 3.86], [3.74, 9.18, 6.49], [2.99, 7.2, 3.35], [6.67, 2.71, 10.4], [7.91, 3.66, 7.74], [4.24, 4.27, 8.58], [6.77, 10.01, 8.77], [0.74, 4.49, 8.7], [1.03, 6.9, 6.83], [5.55, 5.96, 5.87], [10.54, 5.95, 3.98], [9.25, 8.22, 2.17], [3.7, 7.87, 9.36], [0.18, 10.46, 6.18], [4.79, 0.2, 0.43], [6.1, 1.47, 3.09], [6.05, 7.61, 1.1]]}}, "density": {"method": "The volume that VASP's r²SCAN+rVV10 gave after the learned potential's quench.", "known_error": "It was 4% from the measured density (root mean square) in 45 oxide glasses and dense films.", "g_per_cm3": 6.8}, "thermal_conductivity": {"method": "Calculated by the harmonic theory of Allen and Feldman, in r²SCAN+rVV10 without spin, by our plane-wave PAW DFT code. That relaxed the cell's atoms again at its volume, to 0.003 eV/Å, and found its force constants by perturbation theory, at 500 eV and Γ. They were interpolated to 4×4×4 wavevectors, with the long-ranged forces of the Born charges. A mode's diffusivity sums its couplings to the others by the heat flux, and we gave that sum's delta function a Gaussian's standard deviation of 1.1 meV, which is four spacings of the lower half of the modes. The modes have Bose–Einstein statistics, and the structure is frozen at every temperature. Anharmonicity, the long free paths of sound waves, any electrons' heat and a film's interfaces are left out.", "known_error": "It usually reads low, and it failed its check on films. For about 55 bulk oxide glasses at room temperature, it gave a median 0.8 of the measured value, and 0.65 to 1.1 for eight in ten. About a quarter of those were measured as diffusivities, which we multiplied by our own heat capacities. For 19 oxide and nitride films the median was 0.8 too, but that range was 0.5 to 1.6, and it predicted the changes between one laboratory's films no better than assuming none. In–Zn and In–Ga–Zn oxides read 0.45 to 0.75, and no oxide of Hf or Zr could be checked. Other temperatures are nearly unchecked, and the cold values can be much lower still, as Si₃N₄'s was at 100 K.", "at_300_k_w_per_m_k": 0.817, "along_x_y_and_z_at_300_k_w_per_m_k": [0.838, 0.738, 0.876], "by_temperature_w_per_m_k": {"100 K": 0.44, "150 K": 0.59, "200 K": 0.694, "250 K": 0.767, "300 K": 0.817, "400 K": 0.879, "500 K": 0.913, "600 K": 0.932}}, "dielectric_response": {"method": "Perturbation theory in r²SCAN+rVV10 by our DFT code, on a shifted 2×2×2 mesh, with the ions' part from the harmonic modes at Γ. One soft mode can dominate that part in a cell.", "known_error": "These weren't themselves checked against measurements. In 356 oxide cells both constants were a median 2% above those of a method in VASP, whose static constant erred by about 25% against measured oxides. That one was 1.6 to 1.8 times too high for five of nine films with much La or Zr, and only 0.4 to 0.6 of the four highest measured constants, those of Nb₂O₅, SrTa₂O₆, LaLuO₃ and a bismuth borate.", "electronic_dielectric_constant": 4.47, "static_dielectric_constant": 16.1, "mean_born_charges_e": {"In": 3.42, "O": -2.12, "Sn": 4.17}}, "run_times": ["r²SCAN+rVV10 relaxation, perturbation theory with a field and Allen–Feldman sums in our DFT code (98 atoms): 708 s on 16 vCPUs (AMD EPYC)."]}